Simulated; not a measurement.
{"fragment": "PH", "formula": "PH", "face": "IrAl(110)", "about": "Part of a network of reactions for the thermal atomic layer deposition of IrAl on itself. The slab was cut from the crystal at rev-vdW-DF2's lattice (a = 3.006 Å), and is 6.5 Å thick, with its lowest 50% of atoms held and Al and Ir outermost. In rev-vdW-DF2 it had the lowest surface energy, by only 1 to 3%, of 8 endings of 5 low-index faces that aren't polar, each in its smallest cell, at chemical potentials midway between those of the film's equilibria with its two neighbouring solids. In rev-vdW-DF2's tests of this slab with Cl, CO and an adatom, a finer k-mesh than the energies' moved an energy of adsorption by up to 0.04 eV (2.2%), a wider cell (where the site was the same) by 0.02 eV (1.0%), and more held layers by 0.08 eV (4.1%), where the percentages are of those energies' mean size.", "method": "Plane-wave PAW DFT. rev-vdW-DF2 made the structures and vibrations, from starts that learned potentials proposed, and r²SCAN+rVV10, optB88-vdW and RPBE are single points on those structures. optB88-vdW is close kin to rev-vdW-DF2, so their agreement shows little, and RPBE has no dispersion, so it binds large fragments too weakly. A star marks what is adsorbed. Each fragment is alone in its cell on a clean face, where a film that grows is crowded and rough. Energies are electronic, with no zero-point energy unless they say so. The slab is Al32Ir32, with its lowest 32 atoms held, in a cell of 1.02 nm² by 22.5 Å, with a dipole correction. Its k-mesh is 2×2 shifted for structures and 3×3 for energies, which are extrapolated from a Gaussian smearing of 0.2 eV. Each energy had a search for lower electronic states. rev-vdW-DF2's also tested for a magnet, and the other methods have spin only where it found one. Free molecules and solids were relaxed in rev-vdW-DF2 too, in cells and meshes of their own, and each method has one cutoff for them and the slab. Atoms count as bonded within 1.22 times the sum of their covalent radii plus 0.1 Å, and hollows of different stacking aren't told apart. Wavenumbers are with the slab held still, so by the reduced mass the stretch of a bond to one of its atoms is too low, by up to about half where that atom is much the lighter.", "search": "The learned potential PET-MAD relaxed 32 starts, which were made by docking it at random sites. It then tried 16 changes to the lowest. Another learned potential relaxed 48 more starts. DFT relaxed 3 of the proposed structures.", "known_errors": ["Against 9 binding energies of H, O and small molecules on Ru, Rh and Ir, derived from measurements, the mean absolute error was 0.33 eV (29% of the mean size) in rev-vdW-DF2, 0.49 (43%) in r²SCAN+rVV10, 0.33 (29%) in optB88-vdW and 0.29 (25%) in RPBE. In rev-vdW-DF2, all of them were too strong. RPBE's error is mostly that of NH₃ and two alkanes, which it binds too weakly or not at all. In rev-vdW-DF2, 7 differences between them of over 0.2 eV (0.61 on average) were 25% off, and 100% had the right sign. So rev-vdW-DF2 missed our pass mark (0.2 eV and 25%, with differences under 50% off and 85% right in sign). Trends between faces are barely tested. No measured case had a halogen, a precursor or a large ligand, or was on Mo or a compound.", "A random 75 early fragments were searched again, about three times as hard and from another seed. In rev-vdW-DF2 that found a state over 0.1 eV lower (3% of a mean formation energy) in 6 of them, by at most 0.8 eV. The larger ones among them had had about 50 to 65 starts on PET-MAD, where later ones have 112."], "first_starts_that_became_something_else_on_PET-MAD": {"H* + P*": 11}, "formation_energy_eV": {"reaction": "PH3(g) → PH* + H2(g)", "rev-vdW-DF2": -1.46, "r²SCAN+rVV10": -1.6, "optB88-vdW": -1.36, "RPBE": -1.05, "range": "0.55 eV, 40% of their mean size (0.24 eV without RPBE)", "signs": "agree"}, "in_rev-vdW-DF2": {"bonded": "P to 1 Al and 2 Ir; H to 1 Al", "bonds_to_the_slab_Å": {"P1–Ir(s)": [2.4, 2.4], "P1–Al(s)": [2.57], "H2–Al(s)": [2.0]}, "own_bonds_Å": {"P1–H2": 1.49}, "bader_charge_e": -0.29, "bader_charges_e": {"P1": 0.22, "H2": -0.51}, "work_function_eV": {"clean": 5.22, "with_it": 5.2}, "d_band_centre_of_the_bonded_atoms_when_clean_eV": -1.69, "largest_move_of_a_slab_atom_Å": 0.14, "wavenumbers_cm-1": "180 208 301 653 770 1854", "poses_and_their_eV_above_it_on_the_structures_mesh": [["P to 1 Al and 2 Ir; H to 1 Al", 0.0], ["P to 1 Al and 2 Ir", 0.2]], "structure_Å": "P1 0.00 0.00 1.71; H2 1.21 -0.86 1.93; Al(s) 1.53 -1.09 -0.03; Ir(s) 0.51 1.43 -0.14; Ir(s) -1.18 -0.96 -0.14"}, "run_times": ["a search for a fragment's poses with the learned potential PET-MAD (66 atoms): 127 s on 16 vCPUs (Intel Xeon).", "relaxations with a learned potential, and not DFT (66 atoms): 4 s on one shared H100.", "rev-vdW-DF2 relaxation of a slab, 4 runs (64 to 66 atoms): 18 to 101 s each on 16 vCPUs (AMD EPYC, Intel Xeon).", "rev-vdW-DF2 single point on a slab, with a search for lower electronic states, 3 runs (64 to 66 atoms): 18 to 173 s each on 16 vCPUs (AMD EPYC).", "r²SCAN+rVV10 single point on a slab, with a search for lower electronic states, 2 runs (64 to 66 atoms): 67 to 90 s each on 16 vCPUs (AMD EPYC).", "optB88-vdW single point on a slab, with a search for lower electronic states, 2 runs (64 to 66 atoms): 24 to 46 s each on 16 vCPUs (AMD EPYC).", "RPBE single point on a slab, with a search for lower electronic states, 2 runs (64 to 66 atoms): 18 to 21 s each on 16 vCPUs (AMD EPYC).", "rev-vdW-DF2 force constants of an adsorbate by finite differences in the DFT code (66 atoms): 135 s on 16 vCPUs (AMD EPYC)."]}